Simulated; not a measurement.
{"material": "amorphous AlTaO₄ on InP", "family": "amorphous insulators on silicon, germanium and other cubic channels", "design": {"channel": "InP", "host": "Ta", "guest": "Al", "share": 0.5, "nitrogen": 0}, "what": "one periodic stack of amorphous AlTaO₄ and InP(001), with two interfaces", "formula": "Al25In48Ta25O112P40", "method": "A stack is periodic, with two abrupt interfaces on InP(001), and has no native oxide, interlayer, hydrogen or fixed charge. Both of the channel's faces end in In. The insulator has just enough extra anions to take the electrons of the faces' cut bonds. The insulator was melted and quenched between the faces by the learned potential PET-MAD, with every mass set to 25 u, under restraints that keep the channel whole, its back bonds free of anions, the anions apart and the film unpolarised. Then r²SCAN relaxed it for up to about eight steps at one k-point, with the channel's inner planes held, and lined up the two sides by the potentials at their atoms. The insulator's edges are medians over 6 cells of the glass alone, which PET-MAD quenched and r²SCAN relaxed. They are from PBE0 with 1/ε∞ of exact exchange, in one snapshot of PET-MAD's zero-point and 300 K vibrations. The channel's edges are HSE06's at r²SCAN's lattice, with the valence edge raised as spin–orbit coupling raises r²SCAN's. The code is our DFT code, but for the channel's lattice and spin–orbit shift and the glass's ε∞, which are VASP's.", "check_against_measurements": {"summary": "This method failed its check, against internal photoemission from one group on 12 channels and photoemission from seven groups on silicon. Between channels, a change in the insulator's conduction edge over the channel's valence edge was 0.68 eV off (root mean square), where 0.5 was allowed and predicting no change gives 0.70. A change of insulator was 0.69 eV off for electrons, against 0.64, and 0.87 for holes, against 0.92. Without silica, both were about twice as far off as predicting no change. Against internal photoemission, the conduction edges of insulators other than silica lay 0.5 eV too low on silicon, on average, and 0.5 eV too high on germanium. Barriers for holes were 0.7 eV too high on average, and Al₂O₃'s and HfO₂'s on silicon 0.9 to 2.3 eV too high. Nine of the alloy channels weren't compared, SiGe among them. The channel's gap, which the barrier for electrons subtracts, is unchecked, as are the density, the permittivity and the bonds.", "properties": {}}, "caveats": ["The potential feels no long-range field, and it sets where the ions near the interface end up, and so the interface's dipole. Melting eight pairs again in r²SCAN moved their mean barriers by up to 0.7 eV, and the standard errors leave that out.", "A stack has a gap if r²SCAN gives it over 0.3 eV at its one k-point. The others are averaged in, and the mean is unsound if they are the majority.", "By our own rule, a cell is partly crystallised if its cations' strongest Bragg peak is over half a perfect crystal's. Glassy ones have 0.15 to 0.4 of it, and some lie between.", "The hybrid's gaps of these glasses can miss those of real films by about 2 eV either way. Silica's is 9.9 eV against a measured 8.9 (Afanas'ev and Stesmans, 2000)."], "against_photoemission": "This very pair wasn't compared. In the check's Al₂O₃ on InP, the insulator's conduction edge over the channel's valence edge is within 0.1 eV of one group's measured value, and the barrier for holes is 1.08 eV above what follows from that group's gap of the insulator. This design may miss by another amount.", "this_stack": {"electron_barrier_ev": 2.908, "hole_barrier_ev": 2.124, "r2scan_gap_at_one_k_point_ev": 1.667}, "mean_of_all_stacks": {"electron_barrier_ev": 2.459, "hole_barrier_ev": 2.573, "percent_with_a_gap": 100.0}, "partly_crystallised": false, "strongest_bragg_peak_of_the_cations": 0.166, "mean_atom_of_the_channel_faces": {"bonds_to_insulator_anions": 2.312, "bonds_to_insulator_cations": 0.375, "bonds_along_the_face": 0.0, "share_with_under_four_bonds": 0.0}, "largest_force_left_ev_angstrom": 0.198, "quench_ps": 13.8, "structure_from_learned_potential": {"lattice_angstrom": [[11.81, 0.0, 0.0], [0.0, 11.81, 0.0], [0.0, 0.0, 34.767]], "sites_fractional": [["In", 0.9812, 0.9703, 0.4332], ["In", 0.2797, 0.2873, 0.4239], ["In", 0.003, 0.4868, 0.4167], ["In", 0.2876, 0.7824, 0.4229], ["In", 0.5138, 0.0291, 0.4136], ["In", 0.7524, 0.2662, 0.42], ["In", 0.5272, 0.5267, 0.4246], ["In", 0.7641, 0.7599, 0.4232], ["P", 0.1376, 0.3726, 0.3774], ["P", 0.3724, 0.1422, 0.3785], ["P", 0.1286, 0.8827, 0.387], ["P", 0.386, 0.6348, 0.3821], ["P", 0.6303, 0.3908, 0.3796], ["P", 0.88, 0.1195, 0.3867], ["P", 0.6363, 0.8845, 0.3808], ["P", 0.8851, 0.6311, 0.3813], ["In", 0.0013, 0.2458, 0.3406], ["In", 0.2502, 0.0052, 0.3401], ["In", 0.0094, 0.7568, 0.3401], ["In", 0.2579, 0.5089, 0.3392], ["In", 0.507, 0.2599, 0.3385], ["In", 0.7586, 0.0086, 0.3389], ["In", 0.5082, 0.7575, 0.3391], ["In", 0.759, 0.5092, 0.3383], ["P", 0.125, 0.125, 0.2972], ["P", 0.375, 0.375, 0.2972], ["P", 0.125, 0.625, 0.2972], ["P", 0.375, 0.875, 0.2972], ["P", 0.625, 0.125, 0.2972], ["P", 0.875, 0.375, 0.2972], ["P", 0.625, 0.625, 0.2972], ["P", 0.875, 0.875, 0.2972], ["In", 0.0, 0.0, 0.2548], ["In", 0.25, 0.25, 0.2548], ["In", 0.0, 0.5, 0.2548], ["In", 0.25, 0.75, 0.2548], ["In", 0.5, 0.0, 0.2548], ["In", 0.75, 0.25, 0.2548], ["In", 0.5, 0.5, 0.2548], ["In", 0.75, 0.75, 0.2548], ["P", 0.125, 0.375, 0.2123], ["P", 0.375, 0.125, 0.2123], ["P", 0.125, 0.875, 0.2123], ["P", 0.375, 0.625, 0.2123], ["P", 0.625, 0.375, 0.2123], ["P", 0.875, 0.125, 0.2123], ["P", 0.625, 0.875, 0.2123], ["P", 0.875, 0.625, 0.2123], ["In", 0.0, 0.25, 0.1698], ["In", 0.25, 0.0, 0.1698], ["In", 0.0, 0.75, 0.1698], ["In", 0.25, 0.5, 0.1698], ["In", 0.5, 0.25, 0.1698], ["In", 0.75, 0.0, 0.1698], ["In", 0.5, 0.75, 0.1698], ["In", 0.75, 0.5, 0.1698], ["P", 0.125, 0.125, 0.1274], ["P", 0.375, 0.375, 0.1274], ["P", 0.125, 0.625, 0.1274], ["P", 0.375, 0.875, 0.1274], ["P", 0.625, 0.125, 0.1274], ["P", 0.875, 0.375, 0.1274], ["P", 0.625, 0.625, 0.1274], ["P", 0.875, 0.875, 0.1274], ["In", 0.0079, 0.9973, 0.0838], ["In", 0.2528, 0.2472, 0.0842], ["In", 0.007, 0.4935, 0.0869], ["In", 0.2524, 0.753, 0.0836], ["In", 0.4956, 0.0006, 0.0841], ["In", 0.7501, 0.2487, 0.0861], ["In", 0.5028, 0.4951, 0.0854], ["In", 0.7528, 0.7493, 0.0863], ["P", 0.1199, 0.364, 0.0439], ["P", 0.3773, 0.1275, 0.0376], ["P", 0.148, 0.8932, 0.0383], ["P", 0.3722, 0.6155, 0.0435], ["P", 0.6307, 0.3732, 0.0429], ["P", 0.874, 0.1225, 0.0458], ["P", 0.6206, 0.8688, 0.0448], ["P", 0.8902, 0.6296, 0.0483], ["In", 0.9774, 0.2519, 0.0], ["In", 0.246, 0.0447, 0.9854], ["In", 0.0137, 0.7556, 0.0079], ["In", 0.2301, 0.5006, 0.0038], ["In", 0.5229, 0.2377, 0.999], ["In", 0.7512, 0.9908, 0.0066], ["In", 0.5291, 0.71, 0.0076], ["In", 0.7753, 0.4963, 0.0082], ["O", 0.7195, 0.7003, 0.6038], ["O", 0.3352, 0.8196, 0.8088], ["O", 0.7459, 0.0811, 0.4984], ["O", 0.2242, 0.2036, 0.6244], ["O", 0.1952, 0.1954, 0.4648], ["O", 0.6595, 0.6663, 0.8896], ["O", 0.1798, 0.6652, 0.8902], ["O", 0.3057, 0.9877, 0.6077], ["O", 0.059, 0.2091, 0.887], ["O", 0.1202, 0.3839, 0.6809], ["O", 0.8841, 0.4627, 0.5208], ["Al", 0.8567, 0.3861, 0.9375], ["Al", 0.0915, 0.3495, 0.7302], ["O", 0.2147, 0.9527, 0.7345], ["O", 0.5996, 0.1605, 0.4428], ["Al", 0.7838, 0.1892, 0.5846], ["Ta", 0.9662, 0.4246, 0.6504], ["Al", 0.5788, 0.3379, 0.5648], ["Ta", 0.2188, 0.3533, 0.6353], ["Al", 0.8868, 0.0699, 0.5148], ["Ta", 0.7151, 0.797, 0.8594], ["O", 0.8097, 0.7298, 0.8239], ["Al", 0.2607, 0.0764, 0.6456], ["Ta", 0.0025, 0.3295, 0.8607], ["O", 0.4052, 0.385, 0.4463], ["Ta", 0.6242, 0.1772, 0.4982], ["O", 0.9646, 0.7374, 0.5658], ["Al", 0.7359, 0.1461, 0.9407], ["O", 0.1685, 0.0845, 0.5431], ["Ta", 0.2839, 0.7494, 0.858], ["Al", 0.6089, 0.6645, 0.4967], ["O", 0.7385, 0.4723, 0.9416], ["O", 0.6535, 0.1337, 0.9827], ["O", 0.6714, 0.6145, 0.7505], ["O", 0.0077, 0.9966, 0.9126], ["O", 0.3337, 0.1133, 0.6889], ["O", 0.1436, 0.0001, 0.6642], ["Al", 0.4812, 0.8246, 0.9187], ["O", 0.8479, 0.2401, 0.9428], ["O", 0.664, 0.6143, 0.9866], ["Ta", 0.9029, 0.7652, 0.5161], ["O", 0.0571, 0.9315, 0.5861], ["O", 0.9521, 0.368, 0.743], ["O", 0.7252, 0.3024, 0.4813], ["O", 0.9089, 0.2967, 0.8198], ["O", 0.2794, 0.7216, 0.4782], ["O", 0.8794, 0.918, 0.5316], ["Ta", 0.5679, 0.6698, 0.5956], ["O", 0.0768, 0.397, 0.6113], ["O", 0.1345, 0.5679, 0.546], ["O", 0.5283, 0.5351, 0.484], ["O", 0.5384, 0.8054, 0.4992], ["O", 0.3896, 0.9237, 0.4458], ["Al", 0.4933, 0.4268, 0.8502], ["O", 0.7509, 0.1946, 0.7185], ["O", 0.5866, 0.8163, 0.8195], ["O", 0.2728, 0.617, 0.8197], ["O", 0.674, 0.4541, 0.5693], ["O", 0.706, 0.3698, 0.7656], ["Ta", 0.8309, 0.4634, 0.5713], ["O", 0.8821, 0.8693, 0.9892], ["O", 0.1465, 0.3206, 0.5331], ["O", 0.5568, 0.4556, 0.8966], ["O", 0.6394, 0.7536, 0.6717], ["O", 0.5147, 0.546, 0.6239], ["O", 0.4706, 0.5239, 0.9573], ["O", 0.8791, 0.8427, 0.4585], ["O", 0.3883, 0.9238, 0.9373], ["O", 0.5353, 0.7268, 0.9493], ["Al", 0.43, 0.4283, 0.4945], ["O", 0.6567, 0.1526, 0.8988], ["Ta", 0.5799, 0.6692, 0.7121], ["Al", 0.123, 0.6804, 0.9342], ["O", 0.0301, 0.6096, 0.8103], ["Ta", 0.6137, 0.5746, 0.9314], ["Al", 0.9084, 0.9537, 0.5825], ["O", 0.5138, 0.2276, 0.7541], ["O", 0.0898, 0.1433, 0.9725], ["O", 0.4712, 0.7928, 0.6034], ["O", 0.8166, 0.9096, 0.6167], ["O", 0.8596, 0.3186, 0.5865], ["O", 0.1308, 0.4053, 0.8424], ["Ta", 0.4706, 0.1634, 0.7998], ["O", 0.1255, 0.5202, 0.4571], ["O", 0.1417, 0.2078, 0.7329], ["O", 0.0098, 0.0462, 0.485], ["O", 0.4158, 0.7347, 0.8834], ["O", 0.4684, 0.9969, 0.7726], ["Al", 0.3376, 0.8399, 0.6154], ["O", 0.3033, 0.4866, 0.5123], ["O", 0.9319, 0.4217, 0.8958], ["O", 0.3133, 0.9154, 0.532], ["Al", 0.0743, 0.7845, 0.5992], ["O", 0.0391, 0.71, 0.4922], ["O", 0.3539, 0.3796, 0.6677], ["Ta", 0.1567, 0.5225, 0.8063], ["Ta", 0.9059, 0.8967, 0.9339], ["O", 0.4783, 0.7633, 0.7391], ["O", 0.4407, 0.0459, 0.8655], ["O", 0.8585, 0.7679, 0.6769], ["Al", 0.8891, 0.6376, 0.7962], ["O", 0.1017, 0.7665, 0.724], ["Al", 0.6723, 0.5063, 0.7865], ["Ta", 0.7852, 0.2584, 0.6709], ["O", 0.9201, 0.4142, 0.9827], ["O", 0.4483, 0.2752, 0.947], ["O", 0.2445, 0.8944, 0.8736], ["O", 0.6654, 0.2157, 0.5545], ["O", 0.6077, 0.3284, 0.6865], ["Al", 0.855, 0.3726, 0.779], ["O", 0.2198, 0.7977, 0.5874], ["O", 0.521, 0.3263, 0.6105], ["O", 0.6394, 0.663, 0.4447], ["Ta", 0.1714, 0.6149, 0.496], ["O", 0.5586, 0.5078, 0.8159], ["Al", 0.2135, 0.4424, 0.5509], ["Ta", 0.972, 0.6955, 0.7019], ["Ta", 0.3964, 0.4124, 0.9271], ["Ta", 0.609, 0.0377, 0.8672], ["O", 0.7653, 0.6912, 0.5102], ["Al", 0.6366, 0.2773, 0.7342], ["O", 0.2396, 0.083, 0.9245], ["O", 0.5061, 0.319, 0.5204], ["O", 0.3595, 0.4286, 0.8748], ["O", 0.9029, 0.6734, 0.7483], ["O", 0.0262, 0.7827, 0.9442], ["O", 0.2558, 0.4323, 0.9505], ["O", 0.5068, 0.0576, 0.5051], ["O", 0.17, 0.4474, 0.7601], ["Ta", 0.5022, 0.4123, 0.6552], ["O", 0.8969, 0.3699, 0.4415], ["O", 0.8804, 0.0938, 0.5667], ["Ta", 0.109, 0.1864, 0.509], ["O", 0.7441, 0.9558, 0.8527], ["O", 0.2879, 0.426, 0.5938], ["O", 0.3124, 0.1451, 0.7847], ["O", 0.9105, 0.536, 0.6103], ["O", 0.9406, 0.2258, 0.5084], ["Ta", 0.2566, 0.104, 0.7358], ["Al", 0.7619, 0.7953, 0.6406], ["O", 0.5919, 0.8905, 0.8944], ["Al", 0.8686, 0.3457, 0.4903], ["O", 0.8194, 0.5075, 0.8007], ["O", 0.7993, 0.4163, 0.6603], ["O", 0.9422, 0.2614, 0.6638], ["O", 0.8333, 0.8041, 0.8995], ["O", 0.7892, 0.0072, 0.9446], ["Al", 0.3312, 0.9969, 0.8974], ["Al", 0.0936, 0.1119, 0.9228], ["O", 0.5595, 0.6405, 0.5452], ["O", 0.6106, 0.101, 0.8176], ["O", 0.1366, 0.6318, 0.9802], ["O", 0.4778, 0.2876, 0.8313], ["Al", 0.2052, 0.9564, 0.5678], ["O", 0.3123, 0.8196, 0.6654], ["O", 0.7331, 0.1704, 0.6309], ["Ta", 0.4326, 0.9178, 0.4988], ["Ta", 0.1755, 0.8617, 0.6867], ["Ta", 0.4706, 0.8492, 0.7856], ["O", 0.5121, 0.539, 0.6962], ["O", 0.9916, 0.5502, 0.6832], ["O", 0.0758, 0.7711, 0.6511]]}, "structure_after_r2scan": {"lattice_angstrom": [[11.81, 0.0, 0.0], [0.0, 11.81, 0.0], [0.0, 0.0, 34.767]], "sites_fractional": [["In", 0.9635, 0.9598, 0.434], ["In", 0.2589, 0.2715, 0.4265], ["In", 0.9864, 0.4733, 0.4211], ["In", 0.2709, 0.7684, 0.4243], ["In", 0.4981, 0.0173, 0.4162], ["In", 0.7397, 0.2572, 0.425], ["In", 0.5092, 0.5117, 0.425], ["In", 0.7452, 0.7457, 0.4249], ["P", 0.124, 0.367, 0.3794], ["P", 0.3623, 0.1351, 0.3798], ["P", 0.1172, 0.8762, 0.3879], ["P", 0.3745, 0.6269, 0.3824], ["P", 0.6236, 0.3813, 0.3813], ["P", 0.8696, 0.1156, 0.3885], ["P", 0.6268, 0.879, 0.3822], ["P", 0.8759, 0.6222, 0.3836], ["In", 0.9937, 0.2392, 0.3413], ["In", 0.2432, 0.9979, 0.3408], ["In", 0.0013, 0.7486, 0.3413], ["In", 0.2484, 0.5, 0.34], ["In", 0.4999, 0.252, 0.3397], ["In", 0.7516, 0.0029, 0.34], ["In", 0.5009, 0.7508, 0.3402], ["In", 0.7517, 0.5016, 0.3395], ["P", 0.125, 0.125, 0.2972], ["P", 0.375, 0.375, 0.2972], ["P", 0.125, 0.625, 0.2972], ["P", 0.375, 0.875, 0.2972], ["P", 0.625, 0.125, 0.2972], ["P", 0.875, 0.375, 0.2972], ["P", 0.625, 0.625, 0.2972], ["P", 0.875, 0.875, 0.2972], ["In", 0.0, 0.0, 0.2548], ["In", 0.25, 0.25, 0.2548], ["In", 0.0, 0.5, 0.2548], ["In", 0.25, 0.75, 0.2548], ["In", 0.5, 0.0, 0.2548], ["In", 0.75, 0.25, 0.2548], ["In", 0.5, 0.5, 0.2548], ["In", 0.75, 0.75, 0.2548], ["P", 0.125, 0.375, 0.2123], ["P", 0.375, 0.125, 0.2123], ["P", 0.125, 0.875, 0.2123], ["P", 0.375, 0.625, 0.2123], ["P", 0.625, 0.375, 0.2123], ["P", 0.875, 0.125, 0.2123], ["P", 0.625, 0.875, 0.2123], ["P", 0.875, 0.625, 0.2123], ["In", 0.0, 0.25, 0.1698], ["In", 0.25, 0.0, 0.1698], ["In", 0.0, 0.75, 0.1698], ["In", 0.25, 0.5, 0.1698], ["In", 0.5, 0.25, 0.1698], ["In", 0.75, 0.0, 0.1698], ["In", 0.5, 0.75, 0.1698], ["In", 0.75, 0.5, 0.1698], ["P", 0.125, 0.125, 0.1274], ["P", 0.375, 0.375, 0.1274], ["P", 0.125, 0.625, 0.1274], ["P", 0.375, 0.875, 0.1274], ["P", 0.625, 0.125, 0.1274], ["P", 0.875, 0.375, 0.1274], ["P", 0.625, 0.625, 0.1274], ["P", 0.875, 0.875, 0.1274], ["In", 0.0081, 0.9949, 0.0832], ["In", 0.2563, 0.2439, 0.0838], ["In", 0.0051, 0.4951, 0.0869], ["In", 0.2493, 0.756, 0.083], ["In", 0.4954, 0.9997, 0.0833], ["In", 0.7494, 0.2491, 0.0855], ["In", 0.501, 0.4965, 0.0851], ["In", 0.7509, 0.7511, 0.085], ["P", 0.1307, 0.3734, 0.0443], ["P", 0.3741, 0.1198, 0.0348], ["P", 0.1405, 0.8877, 0.0353], ["P", 0.377, 0.6241, 0.0433], ["P", 0.6211, 0.3671, 0.0423], ["P", 0.8776, 0.1246, 0.0452], ["P", 0.6251, 0.8775, 0.0417], ["P", 0.8805, 0.6203, 0.0464], ["In", 0.0004, 0.252, 0.0044], ["In", 0.2436, 0.0331, 0.9813], ["In", 0.0023, 0.7473, 0.0064], ["In", 0.2406, 0.5117, 0.0027], ["In", 0.5212, 0.2306, 0.9957], ["In", 0.7547, 0.0047, 0.0022], ["In", 0.5324, 0.7182, 0.0053], ["In", 0.7628, 0.4871, 0.0061], ["O", 0.7084, 0.6255, 0.5973], ["O", 0.3242, 0.7631, 0.8031], ["O", 0.723, 0.0642, 0.5008], ["O", 0.1928, 0.1592, 0.6259], ["O", 0.1715, 0.1748, 0.4661], ["O", 0.6365, 0.6481, 0.8863], ["O", 0.1489, 0.6506, 0.8888], ["O", 0.2807, 0.95, 0.6096], ["O", 0.0292, 0.1726, 0.8864], ["O", 0.0755, 0.3298, 0.6836], ["O", 0.8401, 0.4498, 0.5305], ["Al", 0.8394, 0.3773, 0.9347], ["Al", 0.061, 0.293, 0.7338], ["O", 0.191, 0.9115, 0.7354], ["O", 0.5826, 0.1502, 0.4445], ["Al", 0.7537, 0.1743, 0.5883], ["Ta", 0.9242, 0.3795, 0.6549], ["Al", 0.5417, 0.3094, 0.5686], ["Ta", 0.1724, 0.3075, 0.6368], ["Al", 0.8622, 0.0564, 0.5183], ["Ta", 0.6921, 0.7748, 0.8549], ["O", 0.7831, 0.6982, 0.8211], ["Al", 0.2355, 0.0359, 0.6484], ["Ta", 0.9508, 0.2953, 0.8673], ["O", 0.3842, 0.3726, 0.4475], ["Ta", 0.6008, 0.1603, 0.5005], ["O", 0.9366, 0.7108, 0.5652], ["Al", 0.7248, 0.1375, 0.9288], ["O", 0.1373, 0.061, 0.5452], ["Ta", 0.2593, 0.7129, 0.8539], ["Al", 0.5865, 0.6492, 0.4971], ["O", 0.7207, 0.461, 0.9415], ["O", 0.6623, 0.1463, 0.9753], ["O", 0.6335, 0.5669, 0.7413], ["O", 0.0124, 0.955, 0.9173], ["O", 0.313, 0.0661, 0.6907], ["O", 0.1154, 0.9583, 0.6647], ["Al", 0.4555, 0.7967, 0.9124], ["O", 0.8242, 0.2407, 0.916], ["O", 0.6578, 0.6125, 0.9837], ["Ta", 0.882, 0.7491, 0.5153], ["O", 0.0279, 0.9051, 0.5884], ["O", 0.9223, 0.3061, 0.7499], ["O", 0.7047, 0.2865, 0.4853], ["O", 0.8495, 0.2728, 0.8275], ["O", 0.2645, 0.7092, 0.4801], ["O", 0.8627, 0.9017, 0.5321], ["Ta", 0.5384, 0.6199, 0.5968], ["O", 0.0284, 0.3394, 0.6145], ["O", 0.114, 0.5482, 0.5475], ["O", 0.5138, 0.5156, 0.4845], ["O", 0.5147, 0.788, 0.5005], ["O", 0.3723, 0.9095, 0.4462], ["Al", 0.4656, 0.4116, 0.8493], ["O", 0.6873, 0.1495, 0.7189], ["O", 0.5657, 0.8069, 0.8117], ["O", 0.2319, 0.5737, 0.8209], ["O", 0.6235, 0.4322, 0.5769], ["O", 0.6638, 0.3269, 0.7662], ["Ta", 0.7825, 0.4644, 0.5801], ["O", 0.8696, 0.8661, 0.9879], ["O", 0.1282, 0.3022, 0.5332], ["O", 0.5338, 0.4435, 0.8955], ["O", 0.6045, 0.6865, 0.6562], ["O", 0.4565, 0.5055, 0.6214], ["O", 0.4607, 0.5048, 0.959], ["O", 0.8647, 0.8285, 0.4589], ["O", 0.3694, 0.9019, 0.9301], ["O", 0.5166, 0.7128, 0.9465], ["Al", 0.4124, 0.4122, 0.4958], ["O", 0.6255, 0.1216, 0.8927], ["Ta", 0.5456, 0.6311, 0.704], ["Al", 0.09, 0.6512, 0.9325], ["O", 0.994, 0.5662, 0.8053], ["Ta", 0.5952, 0.5618, 0.9305], ["Al", 0.8793, 0.9287, 0.5837], ["O", 0.4513, 0.1988, 0.756], ["O", 0.085, 0.1323, 0.9708], ["O", 0.44, 0.7433, 0.6032], ["O", 0.783, 0.8571, 0.6109], ["O", 0.8091, 0.3118, 0.5946], ["O", 0.0771, 0.3604, 0.8415], ["Ta", 0.421, 0.1416, 0.8057], ["O", 0.1146, 0.5063, 0.4598], ["O", 0.1313, 0.159, 0.7345], ["O", 0.9808, 0.0383, 0.4859], ["O", 0.3879, 0.6952, 0.8819], ["O", 0.4051, 0.9722, 0.7671], ["Al", 0.3088, 0.7999, 0.615], ["O", 0.2898, 0.4713, 0.5166], ["O", 0.9319, 0.4237, 0.899], ["O", 0.2872, 0.8988, 0.533], ["Al", 0.0446, 0.7561, 0.5993], ["O", 0.0226, 0.6948, 0.4934], ["O", 0.3053, 0.3365, 0.6713], ["Ta", 0.1179, 0.4748, 0.8064], ["Ta", 0.8877, 0.874, 0.9323], ["O", 0.4681, 0.7458, 0.7312], ["O", 0.4116, 0.0288, 0.8572], ["O", 0.8207, 0.7149, 0.6728], ["Al", 0.8557, 0.6026, 0.7921], ["O", 0.0677, 0.7265, 0.7234], ["Al", 0.6352, 0.4708, 0.781], ["Ta", 0.732, 0.2239, 0.6742], ["O", 0.8923, 0.3765, 0.9817], ["O", 0.4284, 0.2585, 0.9462], ["O", 0.2316, 0.8653, 0.8649], ["O", 0.6372, 0.196, 0.5566], ["O", 0.5564, 0.3008, 0.6894], ["Al", 0.8141, 0.3305, 0.7816], ["O", 0.1889, 0.7683, 0.586], ["O", 0.4745, 0.2857, 0.6127], ["O", 0.614, 0.6536, 0.4446], ["Ta", 0.1561, 0.6017, 0.4989], ["O", 0.527, 0.4862, 0.8126], ["Al", 0.1933, 0.4227, 0.5525], ["Ta", 0.9394, 0.6549, 0.6998], ["Ta", 0.3805, 0.3981, 0.9269], ["Ta", 0.5865, 0.0112, 0.8584], ["O", 0.7431, 0.6789, 0.5077], ["Al", 0.5799, 0.2378, 0.7367], ["O", 0.2257, 0.061, 0.92], ["O", 0.4799, 0.2982, 0.5219], ["O", 0.335, 0.4144, 0.8756], ["O", 0.8633, 0.6505, 0.7456], ["O", 0.9731, 0.7308, 0.9433], ["O", 0.2429, 0.4272, 0.9516], ["O", 0.4843, 0.0386, 0.505], ["O", 0.139, 0.398, 0.761], ["Ta", 0.4486, 0.3749, 0.6562], ["O", 0.8799, 0.3644, 0.4498], ["O", 0.8477, 0.0724, 0.5712], ["Ta", 0.0855, 0.1671, 0.5108], ["O", 0.7223, 0.9354, 0.8457], ["O", 0.2431, 0.3939, 0.5984], ["O", 0.2672, 0.115, 0.7939], ["O", 0.8863, 0.505, 0.6189], ["O", 0.9167, 0.2124, 0.515], ["Ta", 0.2492, 0.0569, 0.7404], ["Al", 0.7412, 0.734, 0.6323], ["O", 0.5598, 0.8641, 0.885], ["Al", 0.8437, 0.3351, 0.4983], ["O", 0.7808, 0.4755, 0.7949], ["O", 0.7585, 0.3836, 0.668], ["O", 0.8888, 0.2173, 0.6679], ["O", 0.8036, 0.7972, 0.8953], ["O", 0.7876, 0.0042, 0.9389], ["Al", 0.308, 0.9717, 0.8903], ["Al", 0.0798, 0.0869, 0.922], ["O", 0.5358, 0.6196, 0.5453], ["O", 0.5733, 0.0769, 0.8097], ["O", 0.1336, 0.6323, 0.9791], ["O", 0.4466, 0.2695, 0.8339], ["Al", 0.1778, 0.9312, 0.5695], ["O", 0.2804, 0.7752, 0.6649], ["O", 0.6874, 0.1424, 0.6316], ["Ta", 0.4077, 0.8988, 0.5], ["Ta", 0.1471, 0.8219, 0.6879], ["Ta", 0.445, 0.825, 0.7785], ["O", 0.4535, 0.5132, 0.6937], ["O", 0.9602, 0.5025, 0.69], ["O", 0.0425, 0.734, 0.6509]]}, "definitions": "The barrier for holes is the channel's valence edge less the insulator's, and that for electrons is the insulator's conduction edge less the channel's. By our own rule, the glass's valence edge passes over one filled level for every 20 anions, which in oxides usually puts it 0.2 to 0.7 eV under the highest, and with nitrogen can put it further. Its conduction edge passes over up to as many empty levels that are spread over fewer than ten atoms.", "run_times": ["r²SCAN and HSE06 on the channel's crystal in our DFT code (8 atoms): 28 s on 16 vCPUs (AMD EPYC).", "melt, quench and vibrations of the glass with PET-MAD, 6 runs (108 atoms): 1,697 to 1,790 s each on 4 vCPUs (AMD EPYC).", "r²SCAN relaxation of the glass in our DFT code, 6 runs (108 atoms): 125 to 575 s each on 16 vCPUs (AMD EPYC).", "levels of the glass in our DFT code, once with HSE06 and twice with dielectric-dependent PBE0, 6 runs (108 atoms): 189 to 618 s each on 16 vCPUs (AMD EPYC, Intel Xeon).", "melt and quench of the insulator on the channel with PET-MAD, 10 runs (250 atoms): 1,145 to 1,664 s each on 16 vCPUs (AMD EPYC).", "r²SCAN relaxation of the stack in our DFT code, 10 runs (250 atoms): 210 to 561 s each on 16 vCPUs (AMD EPYC, Intel Xeon)."]}